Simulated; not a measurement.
{"formula": "SnO2", "space_group": "P4_2/mnm", "property": "point defect", "of": {"defect": "interstitial Zn"}, "method": {"name": "DD-RSH-CAM supercell at one k-point, with the atoms relaxed from where r²SCAN left them after a search in PBEsol, and corrected for its size, with r²SCAN's changes of energy in a larger supercell of 144 atoms", "program": "VASP 6.6.1, with our DFT code for the band gap and the permittivities, and pydefect 0.10.1 for the correction", "known_error": "This sort of defect wasn't checked systematically, but donors' levels deeper than 0.1 eV were 0.4 eV from measured ones on average, and anion vacancies' 0.2 eV; those tests had no larger supercell and no relaxation in the hybrid. This method failed a later check on impurities of many sorts, though it would have passed without the cases in Ge. It missed 6 of 24 measured levels, and we allowed at most a fifth. With each missed one put at a band edge, it was off by 19% of the gap on average, and a guess of mid-gap by 28%. That leaves out 82 more, which it hadn't settled or hadn't been run for. Of the 17 in hosts other than Ge it missed 3, and was off by 14%, against that guess's 25%."}, "notes": ["Charges from +2 to 0 were calculated, in a supercell of 72 atoms whose images lie 9.5 Å apart. There, at one mean-value k-point, away from Γ, VASP relaxed eight defect structures with PBEsol, and then, with r²SCAN, the best at each charge that the defect held. A relaxation stops, often at its first step in the second functional, once it is predicted to gain under 4 meV more in the first or 8 meV in the second, and that gain is counted. One that runs out of steps may have up to 50 meV left. The size correction (after Kumagai and Oba) uses a static permittivity of 9.6 to 11.9 by axis.", "Only its likeliest places were calculated, so a lower one may have been missed. Only the nearest neighbours are listed, so longer bonds may be left out.", "The remaining notes are on the crystal's structure and ground state.", "The gap of an oxide of Zn, Cd, In or tetravalent Sn in r²SCAN is often half the real one."], "caution": "Some of these results are doubtful; see the notes after them.", "structure": {"cell": {"a": 4.76, "c": 3.201}, "sites": [["Sn", "2a", 0, 0, 0], ["O", "4f", 0.3059, 0.3059, 0]], "relaxed_in": "r²SCAN", "starting_structure": "a measured one from the Crystallography Open Database"}, "values": {"host_band_gap_eV": 4.15, "stable_charges": [2, 1, 0], "further_charges_may_be_stable": true, "transition_levels": [{"charges": "+2/+1", "above_valence_band_eV": 4.05, "below_conduction_band_eV": 0.1, "kind": "shallow donor"}, {"charges": "+1/0", "above_valence_band_eV": 4.12, "below_conduction_band_eV": 0.03, "kind": "shallow donor"}]}, "ground_state": {"method": "r²SCAN", "program": "our DFT code", "energy_above_hull_meV_per_atom": 0, "magnetic_order": "none"}, "notes_on_the_results": {"notes": ["VASP then relaxed the perfect cell and two of the defect's structures in DD-RSH-CAM, on the same lattice. The perfect cell's atoms moved by up to 0.01 Å, which gained 0.01 eV, and the defect's structures were given the same moves beforehand. The valence-band top is the perfect cell's highest level, moved by r²SCAN's step from its k-point to the true top. The gap of 4.15 eV is DD-RSH-CAM's by our DFT code on r²SCAN's structure, plus the 0.01 eV by which relaxing widened it at the cell's k-point. These values leave out spin–orbit coupling, which hardly changes the ground state's gap. DD-RSH-CAM's share of exact exchange falls from 100% at short range to 24% at long range, which is the inverse of the crystal's electronic permittivity, and is half way between at 0.3 Å.", "With r²SCAN, VASP also relaxed the states that are stable or nearly so in a larger supercell, of 144 atoms whose images lie 13.5 Å apart, and corrected them likewise. That changed their energies by +0.03 eV at +2. DD-RSH-CAM wasn't run in that cell, and its energies at those charges are given the same changes.", "As the Fermi level rises through the gap, the defect's charge goes from +2 to +1, then 0. (+2/+1) is shallow: no deeper state of its electron was found, and a hydrogen-like model with a calculated band mass of 0.22 free-electron masses binds it by roughly 0.099 eV. (+1/0) is shallow: no deeper state of its electron was found, and a hydrogen-like model with a calculated band mass of 0.22 free-electron masses binds it by roughly 0.025 eV. No negative state was found to be stable in the gap.", "Counting from the valence-band top, the study from r²SCAN's energies, in HSE06's gap of 2.8 eV, has (+2/+1) shallow, about 0.099 eV from the conduction-band bottom by a hydrogen-like model; (+1/0) shallow, about 0.025 eV from the conduction-band bottom by a hydrogen-like model.", "At a charge of +2, it has 6 O at 1.89 to 2.21 Å.", "In DD-RSH-CAM some of the charge is in a band at a charge of +1, so that state is left out.", "The defect's own relaxation in DD-RSH-CAM gained 0.03 eV at +2.", "No run was made at a negative charge, since the search stops where PBEsol shows no level of the defect's own for more electrons, so such a state isn't ruled out.", "These further numbers aren't settled. A state at a charge of +1 isn't counted, since some of the charge is in a band. If it is counted, then by DD-RSH-CAM's own states, at +2 and +1, (+2/+1) lies 0.02 eV inside the conduction band. The energy of so spread an electron depends on the cell. At its one k-point, the perfect crystal's lowest empty level lies 1.06 eV above the conduction-band bottom, and the electron gains up to 0.45 eV by exchange with itself.", "A shallow level's depth isn't the hybrid's own, since the model takes its mass and permittivity from the study in r²SCAN. In our tests on nine oxides of Zn, Cd or main-group metals, DD-RSH-CAM's gap was always wider than the measured one, by 0.7 eV on average. So this gap may be too wide, and levels may lie nearer one edge or both than is given.", "The functionals r²SCAN, HSE06 and DD-RSH-CAM agree that this defect can turn positive (a donor level), and that it is stable at a charge of +2, +1 and 0. A level counts here however deep it is, and needn't dope the crystal. Further charges may be stable in each. Of the levels that can be compared, (+2/+1) differs most: r²SCAN, HSE06 and DD-RSH-CAM make it shallow by the same hydrogen-like model, and differ by 2% of the gap. These results aren't independent: each hybrid starts from r²SCAN's structures and spins and tries no other charge, and r²SCAN takes HSE06's band edges.", "Across a series of dopants between the atoms in this crystal, r²SCAN and HSE06 agree on the trend of the levels that both give as values. Among 9 dopants, 13 pairs of those levels have the same charges and lie at least 5% of the gap apart in some functional, and both put 13 of these pairs in the same order. That leaves out any level that one of them doesn't settle, on which they may agree less. On whether a dopant can turn positive, negative, both or neither anywhere in the gap, they agree for 8 of the 8 whose stable charges both give. DD-RSH-CAM has too few of those levels to be compared."]}, "run_times": {"this_property": ["Our DFT code, r²SCAN DFPT permittivity and Born charges with their ground state (6 atoms, 192 k-points, further k-points of its own for the field's response): 23 s on 4 vCPUs (Intel Xeon 6975P-C).", "Our DFT code, RPA@r²SCAN dielectric matrix at one q-point with its ground state (6 atoms, 8 k-points, 651 empty bands, 150 eV screening cutoff): 4 s on 4 vCPUs (AMD EPYC).", "Our DFT code, DD-RSH-CAM single point (6 atoms, 175 k-points): 8 s on 16 vCPUs (AMD EPYC).", "Our DFT code, r²SCAN single point (6 atoms, 175 k-points): 2 s on 4 vCPUs (AMD EPYC).", "Our DFT code, HSE06 single point (6 atoms, 175 k-points): 9 s on 16 vCPUs (AMD EPYC).", "Our DFT code, r²SCAN single point with band energies (6 atoms, 250 k-points, bands at 4 k-points): 5 s on 4 vCPUs (AMD EPYC).", "Our DFT code, r²SCAN DFPT Γ-point phonons, permittivity and Born charges with their ground state (6 atoms, 192 k-points, further k-points of its own for the field's response): 4 s on one H100 GPU.", "pydefect, finite-size charge corrections, 9 runs: 2 to 3 s each on 4 vCPUs, summing to 23 s.", "Its runs, timed or not, include those on the perfect crystal, and the semilocal search for the defect's structures."]}}